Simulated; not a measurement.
{"formula": "InSb", "space_group": "P6_3mc", "property": "refractive index and optical absorption", "method": {"name": "r²SCAN+rVV10 by independent particles, moved to HSE06's gap, without excitons, local fields, phonons or spin–orbit coupling", "program": "dft"}, "notes": ["The remaining notes are on the crystal's structure and ground state.", "A real form can lie above another if it is made at high pressure or temperature. DFT can also misrank two forms, as r²SCAN puts rutile above anatase, and hcp Co above bcc.", "With spin–orbit coupling a gap in r²SCAN+rVV10 is usually too narrow, so it needn't be nearer the real one than the gap without."], "caution": "Some of these results are doubtful; see the notes after them.", "structure": {"cell": {"a": 4.598, "c": 7.575}, "sites": [["In", "2b", "1/3", "2/3", 0], ["Sb", "2b", "1/3", "2/3", 0.3738]], "relaxed_in": "r²SCAN+rVV10", "starting_structure": "a calculated one from the Materials Project"}, "values": {"refractive_index_at_589_nm": null, "onset_of_direct_absorption_at_1_per_μm_eV": null}, "ground_state": {"method": "r²SCAN+rVV10", "program": "dft", "energy_above_hull_meV_per_atom": 9, "magnetic_order": "none"}, "notes_on_the_results": {"notes": ["The unshifted direct gap is under 0.15 eV. The dipoles grow as one over that gap, and a shift doesn't shrink them, so the absorption near the edge can be far too high. So none of the figures in these notes is given as a value.", "Optical spectrum by independent particles, in the DFT code with r²SCAN+rVV10, without excitons, local fields, phonons or spin–orbit coupling. Every transition is moved up by 0.24 eV, which makes the least direct gap 0.37 eV, as in HSE06. That is also its band gap.", "The transition across r²SCAN+rVV10's least direct gap, at Γ, is allowed: its Kane energy 2|p|²/m is 9.5 eV, as a mean over polarisations (14 across c and 0.00 along c). That is summed over the 2 transitions within about 0.03 eV of the lowest.", "Averaged over polarisations, absorption reaches 1 per μm (10⁴ cm⁻¹) at 0.53 eV, which is 0.16 eV above the band gap of 0.37 eV, and 10 per μm at 1.92 eV. At 589 nm (2.10 eV) it is 18 per μm.", "Some polarisation reaches 1 per μm at 0.45 eV, and at 0.63 eV all of them do, a spread of 0.18 eV. By axis, it is first reached at 0.45 eV across c and 0.63 eV along c.", "Up to 7 eV, the mean ε₂ has peaks of 25 at 3.3 eV and 16 at 4.8 eV.", "With the ions held, the mean permittivity is 13.35 in the static limit, for a long-wave index of 3.65 and a birefringence of 0.027. At 589 nm the mean refractive index is 4.17 (4.15 across c and 4.25 along c), with a birefringence of 0.099. That photon's energy lies above the direct gap, so the index there is the real part of a complex one, and can change fast with the wavelength. The mean index rises by 0.2032 from 656 to 486 nm, for an Abbe number of 15.6, which doesn't count, since the crystal absorbs at or near those wavelengths.", "Sunlight (AM1.5G) offers 67.3 mA/cm² above the band gap of 0.37 eV, of which a film 500 nm thick on a mirror, with no reflection at its front, absorbs 63.0. With only the radiative loss of a perfect absorber with that gap, the film's efficiency would be 7.6%.", "The shift exceeds the gap that it corrects, so the strength of the absorption near the edge is uncertain. If p, d or f levels of Sb form a band edge, spin–orbit coupling mixes them, which can shrink the spread between polarisations.", "The remaining notes are on the crystal's structure and ground state.", "The crystal lies 9 meV per atom above another structure of this formula, a measured one (COD 1538815) in space group F-43m.", "In r²SCAN+rVV10, a gap as narrow as this crystal's is often half the real one, or less."], "on_the_method": {"known_error": "Our tests don't cover a spectrum that fails its checks."}}, "run_times": {"this_property": ["HSE06 single point (4 atoms, 144 k-points): 13 s on 16 vCPUs (AMD EPYC).", "HSE06 single point with band energies, 2 runs (4 atoms, 144 k-points, bands at 3 k-points): 21 to 22 s each on 16 vCPUs (AMD EPYC).", "r²SCAN+rVV10 single point with independent-particle optics, 2 runs (4 atoms, 320 k-points): 10 s (1 k-point for the optics, 7 empty bands) and 2.6 min (25 empty bands) on 4 vCPUs (AMD EPYC).", "Together these used 26 vCPU-minutes."]}}